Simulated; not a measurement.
{"formula": "Ca3Mn(SO4)2(OH)6·3H2O", "space_group": "P6_3/mmc", "property": "magnetocrystalline anisotropy and orbital moments", "method": {"name": "r²SCAN with spin–orbit coupling, in the projected form, by second variation", "program": "dft", "known_error": "On insulators with first-row d³ or high-spin d⁵ ions in our tests, it missed the measured anisotropy by up to 0.35 meV per magnetic atom. On eight of those in the DFT code, second variation missed by up to 0.13 meV, which was half of that crystal's measured value, and gave the wrong sign for one with a tiny anisotropy. r²SCAN has no unique form for spins that can tilt. On 60 random magnets with small cells, in the DFT code but with older PAW data and coarser k-meshes, the spin–orbit part in its multicollinear form, which we trust less, differed from the projected form's by a median of 21%, and had the other sign for 6. In the projected form, second variation came within 10% of self-consistent runs for 56 of the 58 of those that had both."}, "notes": ["These values belong to the calculated collinear order, which may well not be the real one, and another order would have others.", "Spin–orbit coupling is added to the collinear state by second variation. In r²SCAN the spin moments within atomic spheres are Mn ±2.58 μB. This calculation leaves out the U, so its moments and gap differ from the ground state's. Without spin–orbit coupling, and on a rough k-mesh, the gap is about 3.3 eV.", "The anisotropy is for 0 K, and includes the dipolar energy. We haven't tested the orbital moments against measurements.", "The remaining notes are on the crystal's structure and ground state.", "The crystal's relaxation began in space group P-62c with 70 atoms in the primitive cell, and ended within 0.03 Å of the higher symmetry of space group P6_3/mmc.", "In our tests on oxides, the gap in r²SCAN with a U missed measured ones by 0.5 eV on average, and was about as often too wide as too narrow.", "r²SCAN+U can choose the wrong magnetic order, or give one to a crystal that really has none."], "caution": "Some of these results are doubtful; see the notes after them.", "values": {"anisotropy_constant_MJ_per_m3": -0.0002, "anisotropy_energy_meV_per_magnetic_atom": -0.0004, "easy_plane_at_right_angles_to": "c", "direction_is_clear_of_the_known_error": false, "orbital_moments_μB": {"spins along c": {"Mn": -0.012}, "spins along a": {"Mn": -0.014}}}, "structure": {"cell": {"a": 8.484, "c": 10.794}, "sites": [["Ca", "6h", 0.1514, 0.3028, 0.25], ["Mn", "2a", 0, 0, 0], ["H", "12k", 0.156, 0.312, 0.5584], ["H", "12k", 0.4495, 0.899, 0.6808], ["S", "4f", "1/3", "2/3", 0.025], ["O", "4f", "1/3", "2/3", 0.6125], ["O", "6h", 0.5076, 0.0152, 0.25], ["O", "12k", 0.1017, 0.2034, 0.6105], ["O", "12k", 0.2381, 0.4762, 0.0683]], "relaxed_in": "r²SCAN+U (U = 1.7 eV on Mn)", "starting_structure": "a measured one from the Crystallography Open Database"}, "ground_state": {"method": "r²SCAN+U", "program": "dft", "energy_above_hull_meV_per_atom": 0, "magnetic_order": "antiferromagnetic", "kind_of_order_is_decided_in_this_method": false}, "notes_on_the_results": {"notes": ["In the calculated order, spins are opposed in all of the Mn–Mn pairs at 5.40 Å. The real crystal's pattern can be another.", "The spins come out lying in the plane at right angles to c. Along c they cost 0.0004 meV per magnetic atom more, so K = −0.0002 MJ/m³. K is less than semilocal functionals usually miss by in an insulator, so which direction is easier isn't settled.", "In meV per magnetic atom, the energy along a less that along c is made of +0.0078 from spin–orbit coupling in second variation and −0.0082 from the dipolar fields between the atoms (without a sample's shape). Half the change in each element's spin–orbit energy is Ca +0.0007, Mn +0.0062, H +0.0000, S +0.0000, O +0.0015. That splits what two elements cause together equally between them, and would add up to the first part if second order were exact.", "Orbital moments are means over a site's atoms, projected on orthogonalised (Löwdin) atomic orbitals, in second variation, and positive where parallel to the atom's spin.", "The dipolar part is summed over the spin density of the run without spin–orbit coupling. It leaves out each atom's field on itself, taking an atom to be all the points that lie nearest to it. With touching spheres as the atoms, it would be −0.0109 meV per magnetic atom, in place of −0.0082.", "In its projected form, r²SCAN sees the spin density only along the direction that is being tested, so a tilt of the spins away from that direction has no exchange field.", "The finest k-mesh has 216 points, with a smearing of 0.05 eV. The directions are compared by their free energies at that smearing. The PAW data and the cutoff, of 594 eV, are the defaults of the DFT code.", "The remaining notes are on the crystal's structure and ground state.", "The magnetic order is undecided, since the lowest states are too close to rank with confidence.", "The gap depends on the order: in r²SCAN+U and on the same k-points, another state, with a net moment of 3.0 μB per formula unit, has a gap that is 0.18 eV narrower."]}, "run_times": {"this_property": ["r²SCAN single point (70 atoms, 3×3×3 k-mesh, spin-polarised): 22 s on 8 vCPUs (Intel Xeon).", "NumPy and SciPy, dipolar sum over the spin density: 65 s on 8 vCPUs (Intel Xeon).", "r²SCAN single point with force-theorem magnetic anisotropy, continued from the converged state (70 atoms, 3×3×3 k-mesh, 6×6×6 k-mesh for the non-self-consistent bands, spin-polarised): 4.0 min on 8 vCPUs (Intel Xeon).", "Together these used 44 vCPU-minutes."]}}